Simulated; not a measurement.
{"formula": "Rb2AuTaS4", "space_group": "Fddd", "property": "Bader charges", "method": {"name": "r²SCAN+rVV10, with Bader's analysis of the density", "program": "our DFT code", "known_error": "In our tests on over 100 crystals, our DFT code's and VASP's mean charges of an element differed by 0.01 e in the median, and by about 0.3 e at most, in perchlorates, where our DFT code's match a calculation with all the electrons."}, "notes": ["A Bader charge is not an oxidation state: in a salt it's usually smaller, and in an alloy it also counts how the atoms share the space.", "Our own script averages the atoms' charges, and gives any maximum of the density on a bond between two like atoms of a non-metal or metalloid to those atoms.", "The values leave out spin–orbit coupling.", "The remaining notes are on the crystal's structure and ground state.", "The gap in r²SCAN+rVV10 is typically 20 to 30% too narrow, by our tests."], "values": {"mean_charges_e": {"Rb": 0.85, "Au": -0.03, "Ta": 2.0, "S": -0.92}, "mean_basin_volumes_Å3": {"Rb": 29.3, "Au": 25.0, "Ta": 14.0, "S": 32.6}}, "structure": {"origin_choice": 2, "cell": {"a": 5.78, "b": 13.448, "c": 23.487}, "sites": [["Rb", "16g", 0.125, 0.125, 0.3017], ["Au", "8a", 0.125, 0.125, 0.125], ["Ta", "8b", 0.125, 0.125, 0.625], ["S", "32h", 0.0962, 0.2727, 0.8185]], "relaxed_in": "r²SCAN+rVV10", "starting_structure": "a calculated one from the Alexandria database"}, "ground_state": {"method": "r²SCAN+rVV10", "program": "our DFT code", "energy_above_hull_meV_per_atom": 41, "magnetic_order": "none"}, "run_times": {"this_property": ["Our DFT code, r²SCAN+rVV10 single point with Bader charges (16 atoms, 120 k-points): 15 s on 16 vCPUs (Intel Xeon)."]}}